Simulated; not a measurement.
{"formula": "SrAg2Te2", "space_group": "P-3m1", "property": "band gap", "method": {"name": "HSE06, without phonons or spin–orbit coupling, but for the values that name the coupling", "program": "dft", "known_error": "In our tests on 80 compounds of Cu or Ag, HSE06 missed the measured gap by 0.35 eV on average, and was usually too narrow."}, "notes": ["The change that spin–orbit coupling makes to the gap is from HSE06 made self-consistent with it."], "caution": "The crystal's structure or ground state is in some doubt; see the notes after the results.", "structure": {"cell": {"a": 4.661, "c": 7.665}, "sites": [["Ag", "2d", "1/3", "2/3", 0.3789], ["Sr", "1a", 0, 0, 0], ["Te", "2d", "1/3", "2/3", 0.7525]], "relaxed_in": "r²SCAN+rVV10", "starting_structure": "a calculated one from the Open Quantum Materials Database"}, "values": {"band_gap_eV": 1.77, "gap_type": "direct", "valence_top_at": "Γ", "conduction_bottom_at": "Γ", "least_direct_gap_eV": 1.77, "band_gap_with_spin_orbit_eV": 1.51, "least_direct_gap_with_spin_orbit_eV": 1.51}, "ground_state": {"method": "r²SCAN+rVV10", "program": "dft", "energy_above_hull_meV_per_atom": 21, "band_gap_eV": 1.38, "band_gap_with_spin_orbit_eV": 1.17, "magnetic_order": "none"}, "notes_on_the_results": {"notes": ["The remaining notes are on the crystal's structure and ground state.", "Learned potentials relaxed some other structures of this formula and put them higher, and DFT didn't calculate them, so one may still be lower."]}, "run_times": {"this_property": ["HSE06 single point, 2 runs (5 atoms): 6 s (36 k-points) and 10 s (144 k-points) on 16 vCPUs (AMD EPYC).", "HSE06+SOC single point (5 atoms, 36 k-points): 22 s on 16 vCPUs (AMD EPYC).", "Together these used 10 vCPU-minutes."]}}